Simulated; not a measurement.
{"formula": "Li2MgSbS4", "space_group": "Imma", "property": "plasma frequency and Fermi velocity", "method": {"name": "r²SCAN", "program": "The DFT code and BoltzTraP2 26.3.1", "known_error": "In our tests on 28 metals, its plasma frequencies missed the measured ones by 13% in the median and were mostly too high, most of all in the magnets Fe and FeSn, at 1.7 and 2.6 times the measured."}, "notes": ["BoltzTraP2 interpolated the bands from 125 irreducible k-points. The sums over the Fermi surface are at 300 K, without spin–orbit coupling. The plasma frequency is Drude's, unscreened. All electrons are taken to have one mean free path λ, which isn't calculated. Correlations that make electrons heavier are left out."], "values": {"plasma_frequency_eV": 2.43, "rms_fermi_velocity_1e5_m_per_s": 4.07, "resistivity_times_mean_free_path_1e-16_ohm_m2": 35.5, "lowest_plasma_frequency_eV": 2.32, "highest_plasma_frequency_eV": 2.49, "resistivity_times_mean_free_path_along_best_axis_1e-16_ohm_m2": 34.3, "resistivity_times_mean_free_path_along_worst_axis_1e-16_ohm_m2": 37.5}, "structure": {"cell": {"a": 7.426, "b": 7.47, "c": 10.552}, "sites": [["Li", "4a", 0, 0, 0], ["Li", "4c", 0.25, 0.25, 0.25], ["Mg", "4b", 0, 0, 0.5], ["Sb", "4d", 0.25, 0.25, 0.75], ["S", "8h", 0, 0.0025, 0.2528], ["S", "8i", 0.2441, 0.25, 0.5049]], "relaxed_in": "r²SCAN", "starting_structure": "a calculated one from the Alexandria database"}, "ground_state": {"method": "r²SCAN", "program": "dft", "energy_above_hull_meV_per_atom": 51, "magnetic_order": "none"}, "notes_on_the_results": {"notes": ["The plasma frequency is 2.49 eV along a, 2.46 along c and 2.32 along b, with a root mean square of 2.43. On their own k-mesh, these sums have 0.25 states per eV and atom at the Fermi level.", "The resistivity times λ is 34.3 × 10⁻¹⁶ Ω m² along a, 34.8 along c and 37.5 along b, with a harmonic mean of 35.5."]}, "run_times": {"this_property": ["r²SCAN single point with band energies, 3 runs (16 atoms, 144 k-points): from 8 s (bands at 58 k-points) to 17 s (bands at 320 k-points) on 16 vCPUs (Intel Xeon), summing to 36 s.", "BoltzTraP2, band interpolation and Boltzmann transport, 2 runs (16 atoms, 2 bands): 2 s (58 irreducible k-points) and 4 s (125 irreducible k-points) on 4 vCPUs (Intel Xeon).", "Together these used 10 vCPU-minutes."]}}